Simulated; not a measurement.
{"formula": "Y4RhTe2Se", "space_group": "P2/m", "property": "relaxed structure and formation energy", "method": {"name": "r²SCAN+rVV10", "program": "dft"}, "notes": ["A learned potential took the relaxation's first steps, and DFT finished it. No distortion of lower symmetry was looked for, except any that an order of spins or orbitals brings, so the crystal may be unstable against one.", "The values with spin–orbit coupling rest on a further run, with no atom moved. All the others leave it out.", "The hull is built from a list of measured and predicted phases of these elements, in the same method. Most of those were relaxed by a learned potential and then loosely by DFT, which in a few left the potential's cell as it was.", "In our tests the cohesive energies of 22 transition metals missed by 0.4 eV per atom on average, and a compound carries its elements' errors in proportion.", "The states at the Fermi level are averaged over about 0.1 eV.", "A label such as Y1 counts that element's sites, in the structure's order.", "The formation energy is relative to hcp Y (ferromagnetic in r²SCAN+rVV10, unlike the real metal; the moments lower that metal by about 40 meV per Y atom), fcc Rh, trigonal Te and trigonal Se.", "Our list of phases has no other structure of this formula, so none was compared."], "values": {"formation_energy_eV_per_atom": -1.508, "energy_above_hull_meV_per_atom": 36, "cohesive_energy_eV_per_atom": 5.37, "band_gap_eV": 0.0, "states_at_fermi_level_per_eV_per_atom": 0.6, "unenhanced_sommerfeld_coefficient_mJ_per_K2_per_mol_of_atoms": 1.42, "density_g_per_cm3": 6.18, "volume_Å3_per_atom": 26.62, "magnetic_order": "none", "formation_energy_with_spin_orbit_eV_per_atom": -1.502, "band_gap_with_spin_orbit_eV": 0.0, "states_at_fermi_level_with_spin_orbit_per_eV_per_atom": 0.6, "dimensions_of_bonding": 3, "is_polar": false, "nearest_neighbours_Å": {"Y–Rh": 2.76, "Y–Se": 2.9, "Y–Te": 3.07}, "neighbours": {"Y1": "1 Rh at 2.81 Å, 2 Se at 2.90 Å and 3 Te (2 at 3.07 and 1 at 3.21 Å)", "Y2": "2 Rh at 2.76 Å, 1 Se at 2.95 Å, 3 Te (1 at 3.10 and 2 at 3.22 Å) and 1 Y at 3.66 Å", "Rh": "6 Y (4 at 2.76 and 2 at 2.81 Å) [octahedron, angles 83 to 97°]", "Te1": "6 Y (4 at 3.07 and 2 at 3.10 Å)", "Te2": "6 Y (2 at 3.21 and 4 at 3.22 Å)", "Se": "6 Y (4 at 2.90 and 2 at 2.95 Å)"}, "lowest_mixture_of_other_formulas": [{"formula": "Y2TeSe", "space_group": "P6_3/mmc", "share_of_atoms": 0.5, "formation_energy_eV_per_atom": -1.85, "structure_is_by_analogy": true}, {"formula": "Y6RhTe5", "space_group": "C2/m", "share_of_atoms": 0.3, "formation_energy_eV_per_atom": -1.486, "structure_is_by_analogy": true}, {"formula": "YRh", "space_group": "Pm-3m", "share_of_atoms": 0.2, "formation_energy_eV_per_atom": -0.863, "structure_is_from": "the Materials Project"}], "energy_above_that_mixture_meV_per_atom": 36}, "structure": {"cell": {"a": 7.35, "b": 4.118, "c": 7.436, "beta": 108.86}, "sites": [["Y", "2m", 0.2473, 0, 0.7798], ["Y", "2n", 0.2186, 0.5, 0.207], ["Rh", "1a", 0, 0, 0], ["Te", "1f", 0, 0.5, 0.5], ["Te", "1g", 0.5, 0, 0.5], ["Se", "1e", 0.5, 0.5, 0]], "relaxed_in": "r²SCAN+rVV10", "before_relaxation": {"source": "a calculated one from the Alexandria database", "space_group": "P2/m", "cell": {"a": 7.402, "b": 4.144, "c": 7.479, "beta": 108.47}, "sites": [["Y", "2m", 0.2472, 0, 0.7808], ["Y", "2n", 0.2209, 0.5, 0.2084], ["Rh", "1a", 0, 0, 0], ["Te", "1f", 0, 0.5, 0.5], ["Te", "1g", 0.5, 0, 0.5], ["Se", "1e", 0.5, 0.5, 0]]}}, "notes_on_the_results": {"notes": ["Through its 3 Te and 2 Se, Y1 shares edges with 8 Y, and corners with 9 Y (Y–Se/Te–Y 81 to 180°). Through its 3 Te and 1 Se, Y2 shares edges with 5 Y, and corners with 10 Y (Y–Se/Te–Y 80 to 180°). That count leaves out Rh.", "No lower state came from starting with parallel or opposed spins. The first, coarse run had moments, which died in the relaxation."], "on_the_method": {"known_error": "On compounds with a large volume per atom in our tests, it missed measured formation enthalpies by 0.06 eV per atom and volumes by 1.7% on average. Its competing phases and elements may have used any of our builds. Put on one zero, their energies agreed within 0.13 meV per atom in nine of ten, but about one magnetic run in fifty ended in another state."}}, "run_times": {"relaxation_and_ground_state": ["The learned potential PET-MAD, first guess at the structure, which DFT may not use (8 atoms): 9 s on 4 vCPUs (AMD EPYC).", "r²SCAN+rVV10 single point, 3 runs (8 atoms): from 11 s (144 k-points, light settings) to 22 s (48 k-points, spin-polarised) on 4 vCPUs (AMD EPYC), summing to 45 s.", "r²SCAN+rVV10 single point, 9 runs: from 7 s (8 atoms, 144 k-points, spin-polarised, light settings) to 27 s (16 atoms, 72 k-points, spin-polarised, light settings) on 16 vCPUs (AMD EPYC), summing to 95 s.", "r²SCAN+rVV10 relaxation, 2 runs (8 atoms, 168 k-points, spin-polarised, 6 steps): 23 to 25 s each on 16 vCPUs (AMD EPYC).", "r²SCAN+rVV10 single point with band energies (8 atoms, 240 k-points, bands at 299 k-points): 14 s on 16 vCPUs (AMD EPYC).", "r²SCAN+rVV10 single point with density of states (8 atoms, 96 k-points, 768-point k-mesh for the density of states): 13 s on 16 vCPUs (AMD EPYC).", "r²SCAN+rVV10+SOC single point with density of states (8 atoms, 96 k-points, 768-point k-mesh for the density of states): 42 s on 16 vCPUs (AMD EPYC).", "Together these used 60 vCPU-minutes."]}}